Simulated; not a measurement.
{"formula": "Ti2GeC", "space_group": "P6_3/mmc", "property": "the bulk modulus, at the volume where the RPA's energy is least", "method": {"name": "the RPA on the bulk modulus, starting from the crystal as relaxed in r²SCAN", "program": "VASP 6.6.1; our DFT code", "by_quantity": ["bulk modulus: RPA"], "in_general": "Exact exchange plus correlation in the random-phase approximation (RPA), on r²SCAN's orbitals (usually PBEsol's with Na), at five volumes, without vibrations. The ground state's method gives the curve's shape. Against measurements listed by Goldzak et al. (2022) and Levämäki et al. (2014), it missed on average by 2% for seven simple insulators, 4% for ten nonmagnetic transition metals and 7% for five soft metals. r²SCAN missed by 3, 8 and 6%. VASP gives the exchange and correlation energies, or our DFT code for a soft metal, and the other repeats them only in a separate check. Our own scripts choose the cells, combine and extrapolate the runs, and fit the curve.", "caveats": ["The error is judged from the energies' scatter and their changes with the settings, and from the error of the volume, on which a modulus depends steeply. It leaves out the RPA's own error."]}, "notes": ["VASP calculated the energy by the RPA, with exact exchange, on r²SCAN's orbitals, at 10.89, 12.03, 13.30, 14.69 and 16.24 Å³ per atom. The cell's shape changes as it does under a slight pressure in r²SCAN. At each volume, r²SCAN relaxed the atoms.", "The exact exchange has a correction for the frozen outer core of Ge, from separate runs with and without those shells in the valence.", "The error is judged from the energies' scatter and their changes with the settings, and from the error of the volume, on which a modulus depends steeply. It leaves out the RPA's own error. The calculations went as far as 50 k-points, with reduced cutoffs on the finest mesh."], "structure": {"cell": {"a": 3.084, "c": 12.912}, "sites": [["Ti", "4f", "1/3", "2/3", 0.5893], ["Ge", "2c", "1/3", "2/3", 0.25], ["C", "2a", 0, 0, 0]], "relaxed_in": "r²SCAN", "starting_structure": "a calculated one from the Materials Project"}, "values": {"bulk_modulus_by_the_RPA_in_GPa": 165}, "notes_on_the_results": {"notes": ["Bulk modulus by the RPA: 165 ± 14 GPa, at zero pressure and without vibrations. That is at 13.25 Å³ per atom, where its energy is least.", "From the same cells r²SCAN gives 166 GPa, at its own 13.30 Å³ per atom. The two methods' own moduli differ by no more than the error, so this doesn't settle which is the larger.", "At those volumes the RPA's energy lies 305, 65, 0, 65 and 236 meV per atom above the lowest of them, and r²SCAN's figures are 321, 74, 0, 63 and 232.", "r²SCAN's curve is scaled and tilted to fit the RPA's energies, which scatter about it by 1.6 meV per atom. The symmetry is kept, so nothing here tests whether the crystal is stable."], "on_the_method": {"uncertainty_of_the_calculation": {"bulk modulus": "13 GPa"}}}, "run_times": {"this_calculation": ["Our DFT code, r²SCAN relaxation in a fixed cell, 7 runs (8 atoms, 1,024 k-points): from 7 s (1 step) to 12 s (3 steps) on 16 vCPUs (AMD EPYC), summing to 65 s."]}}